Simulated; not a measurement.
{"formula": "Cu6Zn6In", "space_group": "Immm", "property": "relaxed structure and formation energy", "method": {"name": "r²SCAN", "program": "dft", "known_error": "On alloys and other crystals with few anions or none in our tests, it missed measured formation enthalpies by 0.05 eV per atom and volumes by 1.5% on average. Its competing phases and elements may have used any of our builds. Put on one zero, their energies agreed within 0.13 meV per atom in nine of ten, but about one magnetic run in fifty ended in another state."}, "notes": ["A learned potential took the relaxation's first steps, and DFT finished it. No distortion of lower symmetry was looked for, except any that an order of spins or orbitals brings, so the crystal may be unstable against one.", "The hull is built from a list of measured and predicted phases of these elements, in the same method. Most of those were relaxed by a learned potential and then loosely by DFT, which in a few left the potential's cell as it was.", "In our tests the cohesive energies of 22 transition metals missed by 0.4 eV per atom on average, and a compound carries its elements' errors in proportion.", "The states at the Fermi level are averaged over about 0.1 eV.", "A label such as Cu1 counts that element's sites, in the structure's order.", "The formation energy is relative to fcc Cu, hcp Zn and tetragonal In.", "Our list of phases has no other structure of this formula, so none was compared."], "values": {"formation_energy_eV_per_atom": -0.062, "energy_above_hull_meV_per_atom": 47, "cohesive_energy_eV_per_atom": 2.72, "band_gap_eV": 0.0, "states_at_fermi_level_per_eV_per_atom": 0.19, "unenhanced_sommerfeld_coefficient_mJ_per_K2_per_mol_of_atoms": 0.44, "density_g_per_cm3": 8.34, "volume_Å3_per_atom": 13.6, "magnetic_order": "none", "dimensions_of_bonding": 3, "is_polar": false, "nearest_neighbours_Å": {"Cu–Cu": 2.46, "Cu–Zn": 2.48, "Zn–Zn": 2.57, "Zn–In": 2.89}, "neighbours": {"Cu1": "4 Cu at 2.47 Å, 6 Zn (2 at 2.58, 2 at 2.62 and 2 at 2.64 Å) and 2 In at 3.13 Å [distorted icosahedron]", "Cu2": "4 Cu (2 at 2.46 and 2 at 2.47 Å), 6 Zn (2 at 2.48, 2 at 2.58 and 2 at 2.59 Å) and 2 In at 3.24 Å [distorted icosahedron]", "Zn1": "6 Cu (4 at 2.59 and 2 at 2.64 Å), 7 Zn (1 at 2.64, 2 at 2.88 and 4 at 3.07 Å) and 1 In at 2.89 Å", "Zn2": "6 Cu (4 at 2.48 and 2 at 2.58 Å), 4 Zn (2 at 2.77 and 2 at 2.88 Å) and 2 In at 2.99 Å", "Zn3": "7 Zn (1 at 2.57, 2 at 2.77 and 4 at 3.07 Å), 6 Cu (4 at 2.58 and 2 at 2.62 Å) and 1 In at 2.98 Å", "In": "8 Zn (2 at 2.89, 2 at 2.98 and 4 at 2.99 Å) and 12 Cu (4 at 3.13 and 8 at 3.24 Å)"}, "lowest_mixture_of_other_formulas": [{"formula": "Cu5Zn8", "space_group": "I-43m", "share_of_atoms": 0.658, "formation_energy_eV_per_atom": -0.126, "structure_is_from": "the Materials Project"}, {"formula": "Cu3Zn", "space_group": "Pm-3m", "share_of_atoms": 0.227, "formation_energy_eV_per_atom": -0.076, "structure_is_by_analogy": true}, {"formula": "CuIn2", "space_group": "Fm-3m", "share_of_atoms": 0.115, "formation_energy_eV_per_atom": -0.078, "structure_is_by_analogy": true}], "energy_above_that_mixture_meV_per_atom": 47}, "structure": {"cell": {"a": 4.915, "b": 8.426, "c": 8.54}, "sites": [["Cu", "4g", 0, 0.2293, 0], ["Cu", "8k", 0.25, 0.25, 0.25], ["Zn", "4h", 0, 0.1566, 0.5], ["Zn", "4i", 0, 0, 0.2002], ["Zn", "4j", 0.5, 0, 0.3495], ["In", "2b", 0, 0.5, 0.5]], "relaxed_in": "r²SCAN", "before_relaxation": {"source": "a calculated one from the Alexandria database", "space_group": "Immm", "cell": {"a": 4.968, "b": 8.531, "c": 8.779}, "sites": [["Cu", "4g", 0, 0.2305, 0], ["Cu", "8k", 0.25, 0.25, 0.25], ["Zn", "4h", 0, 0.1563, 0.5], ["Zn", "4i", 0, 0, 0.1985], ["Zn", "4j", 0.5, 0, 0.3489], ["In", "2b", 0, 0.5, 0.5]]}}, "notes_on_the_results": {"notes": ["No lower state came from starting with parallel spins."]}, "run_times": {"relaxation_and_ground_state": ["The learned potential PET-MAD, first guess at the structure, which DFT may not use (13 atoms): 10 s on 4 vCPUs (AMD EPYC).", "r²SCAN single point, 4 runs (13 atoms): from 6 s (180 k-points, light settings) to 10 s (180 k-points, spin-polarised, light settings) on 4 vCPUs (AMD EPYC), summing to 33 s.", "r²SCAN single point (13 atoms, 500 k-points): 12 s on 16 vCPUs (Intel Xeon).", "r²SCAN relaxation, 2 runs (13 atoms): 12 s (256 k-points, 5 steps) and 18 s (500 k-points, 4 steps) on 16 vCPUs (Intel Xeon).", "r²SCAN single point with band energies (13 atoms, 256 k-points, bands at 228 k-points): 21 s on 16 vCPUs (AMD EPYC).", "Together these used 20 vCPU-minutes."]}}